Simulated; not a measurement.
{"formula": "Ta3W", "space_group": "Immm", "property": "phonon-limited electrical resistivity", "method": {"name": "Harmonic phonons and their coupling to the electrons by linear response in PBEsol, with spin–orbit coupling, and then the Boltzmann equation, whose result our own script scales to the converged plasma energy", "program": "dft", "known_error": "In our tests on 16 heavy metals it gave 0.6 to 1.3 times the measured resistivities, and typically 0.85 times."}, "notes": ["Its metals are perfectly ordered here, and a real alloy of them may not be. The resistivity is the ordered model's. Scattering by disorder is left out, and can far outweigh the phonons', so the disordered alloy's may be many times higher.", "The mesh of phonons stands for a supercell 11 Å wide. The electrons' smearing of 0.4 eV, with which the phonons were calculated, can hide a weak charge-density wave. For the sums over the Fermi surface, the phonons and their coupling were interpolated onto a much denser mesh.", "The resistivity that is given without an axis is the inverse of the conductivity's mean over directions, the mean free path is a mean too, and the plasma energy a root mean square.", "In our tests on 19 superconductors, which were without spin–orbit coupling, λ in PBEsol missed the value inferred from experiment by a factor of 1.4 on average.", "It's in PBEsol since the DFT code's linear response in r²SCAN doesn't take spin–orbit coupling."], "caution": "Some of these results are doubtful; see the notes after them.", "values": {"resistivity_300K_microohm_cm": 12, "resistivity_by_axis_300K_microohm_cm": {"a": 9.0, "b": 12, "c": 17}, "resistivity_rise_300K_percent_per_K": 0.36, "resistivity_77K_microohm_cm": 2.0, "resistivity_of_8nm_wire_along_best_of_three_axes_300K_microohm_cm": 15, "current_weighted_mean_free_path_300K_nm": 6.3, "drude_lifetime_300K_fs": 8.9, "electronic_thermal_conductivity_by_wiedemann_franz_300K_W_per_m_K": 62, "plasma_energy_eV": 6.8, "plasma_energy_by_axis_eV": {"a": 7.8, "b": 6.8, "c": 5.7}, "root_mean_square_fermi_speed_1e6_m_per_s": 0.57, "states_of_both_spins_at_fermi_level_per_eV_per_atom": 0.93, "electron_phonon_coupling_lambda": 0.52, "transport_electron_phonon_coupling": 0.48, "phonon_energy_below_which_half_of_the_transport_coupling_lies_meV": 16, "phonon_energy_below_which_half_of_the_resistivity_at_77K_lies_meV": 15}, "structure": {"cell": {"a": 3.258, "b": 4.622, "c": 9.263}, "sites": [["Ta", "2a", 0, 0, 0], ["Ta", "4j", 0.5, 0, 0.2593], ["W", "2c", 0.5, 0.5, 0]], "relaxed_in": "r²SCAN", "starting_structure": "a calculated one from the Alexandria database"}, "ground_state": {"method": "r²SCAN", "program": "dft", "energy_above_hull_meV_per_atom": 0, "magnetic_order": "none"}, "notes_on_the_results": {"notes": ["The values aren't for the structure given, but for the one to which it relaxes again in PBEsol without spin–orbit coupling, where its volume is 2.0% smaller.", "In μΩ cm, the resistivity is 1207 times the transport coupling, λ_tr, over the square of the plasma energy in eV, times 0.97 for how fully 300 K excites the phonons, and times 0.98 for the rest: the current favours the states that scatter least, and the bands change within kT of the Fermi level. The rise with temperature and the value at 77 K are by Ziman's formula, which at 77 K lay 10 to 80% above the full Boltzmann equation in our tests.", "The wire is a square one along a, the best of three directions at right angles, whose walls scatter every electron diffusely. Wires in other directions may differ: in our two tests on cubic metals, they gave up to 7% more in NiAl, and about twice as much in ReO₃.", "The mean free path isn't scaled to the converged plasma energy, and its convergence with the mesh for the Fermi surface wasn't checked. With an eighth of the points on the mesh for the Fermi surface, the resistivity comes out within 1%, and the wire's differs by under 1%. The full mesh's density of states is within 3% of the converged one. The phonons' own mesh wasn't refined. At q = (0, 0.5, 0.5) and q = (0.5, 0, 0.5) in the reciprocal axes of the cell that is given, where a distortion would double the primitive cell, the phonons are merely interpolated, so an instability there could be missed."]}, "run_times": {"this_property": ["PBEsol single point (4 atoms, 128 k-points): 4 s on 4 vCPUs (AMD EPYC).", "PBEsol relaxation (4 atoms, 540 k-points, 6 steps): 16 s on 4 vCPUs (AMD EPYC).", "PBEsol relaxation (4 atoms, 3,000 k-points, 6 steps): 9 s on 16 vCPUs (AMD EPYC).", "PBEsol+SOC DFPT electron–phonon coupling with its ground state, Boltzmann resistivity and Eliashberg equations (4 atoms, 432 k-points, 16-point q-mesh, 8,192-point fine k- and q-mesh): 54 min on 60 vCPUs (AMD EPYC).", "Together these used 54 vCPU-hours."]}}